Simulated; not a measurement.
{"property": "core-level binding energies and their shifts (XPS)", "surface": "bare Si₀.₅Ge₀.₅(100), with buckled dimers (p(2×2))", "species": "XeF2 (xenon difluoride), after a reaction on the surface. It is split into Xe (with no bond to the surface) and 2 × F (bonded to the surface's Si). Within the adsorbate 2 Xe–F bonds opened.", "structure_from": "r²SCAN+rVV10 in our DFT code relaxed it, after a search with a learned potential. That search was for the whole adsorbate and met this product on the way, so other products may lie lower, and the barrier to it wasn't calculated. In that functional it lies at -8.05 eV from the clean slab and the free adsorbate.", "series": ["Core levels of the products of the adsorption of fluorinating gases on bare Si₀.₅Ge₀.₅(100), with buckled dimers (p(2×2)), changing the gas", "Core levels of the products of the adsorption of XeF2 on the bare (100) faces of group IV, changing the crystal", "Core levels of the products of the adsorption of XeF2 on Si₀.₅Ge₀.₅(100), changing how the surface is ended"], "slab": "The slab was cut from the bulk crystal, with 7 atomic layers and an H-capped back. The lowest 2 layers and their H are held. Here its cell has 28 Si, 28 Ge, 16 H, Xe and 2 F in all, on 1.22 nm², which makes 0.82 of the added species per nm². The alloy is one random arrangement, with each layer half Ge and every dimer Si–Ge, whereas Ge gathers at a real face.", "definition": "A binding energy is the energy that takes one electron out of that atom's core shell, with the other electrons relaxed and the nuclei held, as in the main line of an X-ray photoelectron spectrum (XPS). It counts from the clean face's vacuum level, with the substrate's own lines held where they are on the clean face, as spectra are aligned in practice. A measured spectrum counts from the sample's Fermi level, and so lies several eV lower, so it's the distances between the lines here, the substrate's included, that compare with one. A shift is this line less the other, so that a positive one is a higher binding energy. Its initial-state part is the change in the depth of the shell's Kohn–Sham level without a hole, and its final-state part is the rest, which is negative where the hole is better screened. Satellites, multiplets and vibrations are left out.", "method": "Plane-wave PAW DFT in VASP 6.6.1, in r²SCAN, HSE06 and PBEsol, all on that one structure, with a cutoff of 450 eV, real-space projectors, Gaussian smearing of 0.05 eV, a shifted 2×2 mesh, and the Coulomb kernel cut off across the vacuum. The PAW files are Si_GW, Ge_d, H, Xe_GW and F. Each energy is the difference of two self-consistent total energies, with and without the hole (ΔSCF). The hole is spherical and has no spin, and the rest of the core is frozen. The runs have no spin. The electron leaves the slab. Our own classical correction turns the thin slab, with a hole in every cell, into a thick solid with one hole. It treats the hole as a charge in a layered dielectric (after Komsa and Pasquarello, Phys. Rev. Lett. 110, 095505, 2013), whose permittivity is the slab's own answer to a field in r²SCAN. With a hole the bands' fillings are held, with few or no empty bands, so VASP's warnings of too few bands and of their order are expected. The energy is minimised until a step gains under 3 meV, or for at most 16 steps (twice, if those still gain over 30), in PBEsol from the ground state's orbitals, and then in each other functional from the last one's. That aims at the state which grows out of the ground state, though where the hole pulls an empty level down, electrons can drift into it. Ge's 3d shell is in the valence, so a hole in its 3p shell stands in for one in 3d. HSE06 took one point of that mesh, plus r²SCAN's change from there to the whole mesh. Charges are Bader's, from critic2, and count the hole's own. They're only a rough guide to a shift, since a hole makes its atom's basin swell, and the border between two atoms of one element moves easily. So a species' gain of Bader electrons overstates what the hole draws from the slab, most of all where its atom is bonded to the surface. A bond here is a distance within about 0.4 Å of the sum of two covalent radii.", "scale": "The calculation gives only differences, so each functional is made to match one measured line of each element, which no shift depends on: F 1s at 694.31 eV in HF gas (as given by Beach, 1985); Xe 3d5/2 at 676.7 eV in Xe gas (as given by Schippers et al., 2014); Si 2p3/2 at 107.1 eV in SiH4 gas (our estimate from the 107.3 eV that Ozaki et al., 2016 give for Si 2p, which we take for the doublet's centre); Ge 3d5/2 at 36.85 eV in GeH4 gas (our estimate from the unresolved doublet's 36.9 eV in Perry and Jolly, 1973, on a later calibration).", "known_errors": "Our lab check was on bare and ended faces of Si, Ge, diamond and SiC, small organic molecules on Si and Ge, and bare III–V faces. r²SCAN missed 31 measured shifts between two lines of one element in one sample by 0.12 eV on average, or 25% of their mean size (HSE06 by 0.12 eV and PBEsol by 0.14 eV), and by 0.6 at most, and had the right sign in 24 of the 25 of 0.2 eV or more. It missed 6 distances between lines of unlike elements by 0.17 eV on average, or 0.06% (HSE06 by 0.16 eV and PBEsol by 0.24 eV), and by 0.3 at most. In a change of those from one species or surface to another it missed by 0.23 eV, or 25% of the changes' mean size. That met our own marks. It had no case like this one, with such a species on this sort of substrate, so these values' errors may be larger. On the molecules by which we chose the PAW files, r²SCAN's shifts differed on average from those of all-electron PySCF, whose whole core relaxes, by 0.03 eV for F (3%; 8 molecules; 0.01 eV in the final-state part alone), 0.04 eV for Xe (1%; 2 molecules; 0.05 eV in the final-state part alone), 0.18 eV for Si (7%; 6 molecules; 0.11 eV in the final-state part alone) and 0.04 eV for Ge (1%; 5 molecules; 0.10 eV in the final-state part alone). In tests on a few insulators and semiconductors, a line moved by 0.03 eV on average and 0.16 at most with the holes twice as far apart, at the same coverage (21 holes, in PBEsol); by 0.03 eV on average and 0.10 at most with a thicker slab (9 holes, in PBEsol); by 0.01 eV on average and 0.08 at most with a finer k-mesh (15 holes, in PBEsol); by 0.03 eV on average and 0.13 at most with a cutoff of 600 eV and exact projectors (9 holes, in r²SCAN). Between our thin slabs of one compound, the distance of the substrate's own lines from each other varies by up to about 0.4 eV (0.7 in SrTiO₃). No shift of a surface species from a free molecule was checked against measurements, and such a one also has the error of the face's vacuum level. The lines are for this coverage, and include the field of the species in the other cells. In three PBEsol tests outside metals, a quarter of the coverage moved a line by 0.14 to 0.37 eV, or 14 to 27% of the species' change to the vacuum level. A line also depends on its structure: bonds 0.02 Å shorter moved one molecule's Hf 4f by 0.22 eV.", "substrate": {"about": "Its own lines are of a hole on one atom near the clean slab's middle, which is only 4 Å under its outermost atoms, moved by their initial-state shifts to the mean of that element's atoms there.", "binding_energy_eV": {"Si 2p3/2": {"r²SCAN": 104.21, "HSE06": 104.23, "PBEsol": 104.29}, "Ge 3d5/2": {"r²SCAN": 33.92, "HSE06": 33.94, "PBEsol": 33.93}}, "standard_deviation_of_those_atoms'_levels_in_r²SCAN_eV": {"Si": 0.13, "Ge": 0.08}, "electronic_permittivity_in_the_slab's_middle_in_r²SCAN": 14.4, "change_of_the_vacuum_level_from_the_clean_face's_in_r²SCAN_eV": 0.22}, "lines": [{"line": "F 1s", "atom": "F1", "which_is": "F, bonded to Si of the surface", "atoms_like_it_with_itself": 1, "bond_lengths_ang": {"surface Si": [1.62]}, "height_over_the_clean_face's_outermost_heavy_atom_ang": 1.0, "binding_energy_eV": {"r²SCAN": 690.06, "HSE06": 689.91, "PBEsol": 690.01}, "shifts": [{"from": "free XeF2's F bonded to Xe", "eV": {"r²SCAN": -1.28, "HSE06": -1.31, "PBEsol": -1.46}, "initial-state_part_in_r²SCAN_eV": 0.07, "final-state_part_in_r²SCAN_eV": -1.35}], "in_r²SCAN": {"bader_charge_without_and_with_the_hole_e": [-0.86, -0.06], "species'_gain_of_bader_electrons_with_the_hole": 0.17, "correction_for_the_hole's_images_already_included_eV": 2.43}}, {"line": "F 1s", "atom": "F2", "which_is": "F, bonded to Si of the surface", "atoms_like_it_with_itself": 1, "bond_lengths_ang": {"surface Si": [1.61]}, "height_over_the_clean_face's_outermost_heavy_atom_ang": 1.0, "binding_energy_eV": {"r²SCAN": 690.39, "HSE06": 690.28, "PBEsol": 690.3}, "shifts": [{"from": "free XeF2's F bonded to Xe", "eV": {"r²SCAN": -0.95, "HSE06": -0.94, "PBEsol": -1.16}, "initial-state_part_in_r²SCAN_eV": 0.43, "final-state_part_in_r²SCAN_eV": -1.38}], "in_r²SCAN": {"bader_charge_without_and_with_the_hole_e": [-0.86, -0.06], "species'_gain_of_bader_electrons_with_the_hole": 0.17, "correction_for_the_hole's_images_already_included_eV": 2.43}}, {"line": "Xe 3d5/2", "atom": "Xe3", "which_is": "Xe (which has no bond to the surface)", "atoms_like_it_with_itself": 1, "height_over_the_clean_face's_outermost_heavy_atom_ang": 1.7, "binding_energy_eV": {"r²SCAN": 675.27, "HSE06": 675.26, "PBEsol": 675.15}, "shifts": [{"from": "free XeF2's Xe bonded to 2 F", "eV": {"r²SCAN": -4.35, "HSE06": -4.57, "PBEsol": -4.33}, "initial-state_part_in_r²SCAN_eV": -2.66, "final-state_part_in_r²SCAN_eV": -1.69}], "in_r²SCAN": {"bader_charge_without_and_with_the_hole_e": [0.01, 0.92], "species'_gain_of_bader_electrons_with_the_hole": 0.09, "correction_for_the_hole's_images_already_included_eV": 2.74}}, {"line": "Si 2p3/2", "atom": "Si4", "which_is": "surface Si bonded to Si and 2 Ge, and to F of the species", "atoms_like_it_with_itself": 2, "bond_lengths_ang": {"Si": [2.36], "Ge": [2.42, 2.51], "species F": [1.62]}, "height_over_the_clean_face's_outermost_heavy_atom_ang": -0.4, "binding_energy_eV": {"r²SCAN": 104.98, "HSE06": 105.01, "PBEsol": 105.0}, "shifts": [{"from": "the substrate's own line", "eV": {"r²SCAN": 0.77, "HSE06": 0.78, "PBEsol": 0.7}, "initial-state_part_in_r²SCAN_eV": 0.45, "final-state_part_in_r²SCAN_eV": 0.32}], "in_r²SCAN": {"bader_charge_without_and_with_the_hole_e": [0.94, 0.2], "range_of_the_like_atoms'_initial-state_shifts_from_this_one_eV": [0.0, 0.33], "correction_for_the_hole's_images_already_included_eV": 2.22}}], "agreement_of_the_functionals": {"shifts_whose_sign_they_agree_on": 4, "shifts_whose_sign_they_disagree_on": 0, "their_mean_span": "0.18 eV, or 10% of the shifts' mean size"}, "clean_face's_top_atoms'_binding_energies_in_r²SCAN_eV": ["Si bonded to 3 Ge, 0.9 Å deep: 104.36", "Si bonded to Si and 2 Ge, 0.9 Å deep: 104.31", "Si bonded to 2 Si and Ge, 0.9 Å deep: 104.28", "Si bonded to Si and 3 Ge, 1.6 Å deep: 104.17"], "structure": {"about": "In Å, with z along the outward normal. The atoms with lines are numbered, and the rest of the species and the slab's nearest atoms follow.", "cell_ang": [[11.067, 0.0, 0.0], [0.0, 11.067, 0.0], [0.0, 0.0, 22.0]], "atoms": ["F1 0.00 0.00 0.00", "F2 0.39 5.42 0.00", "Xe3 4.49 1.17 0.64", "Si4 -0.56 0.49 -1.44", "Si 0.54 5.14 -1.57", "Si -1.37 -1.34 -2.68", "Ge 1.38 1.26 -2.65", "Ge -2.30 2.24 -1.00", "Si 1.62 6.91 -2.70", "Ge 2.23 3.37 -1.89", "Ge -1.30 3.96 -2.55", "Si -2.61 -0.05 -4.18"]}, "run_times": ["the ground state of a slab in VASP, in PBEsol and then r²SCAN, with its answer to a field (75 atoms): 668 s on 16 vCPUs (Intel Xeon).", "the ground state of a slab in VASP, in PBEsol and then r²SCAN and then HSE06 (75 atoms): 1,729 s on 16 vCPUs (AMD EPYC).", "a core hole of a slab in VASP, in PBEsol and then r²SCAN, 4 runs (75 atoms): 374 to 565 s each on 16 vCPUs (AMD EPYC, Intel Xeon).", "a core hole of a slab in VASP, in PBEsol and then r²SCAN and then HSE06, 4 runs (75 atoms): 610 to 1,185 s each on 16 vCPUs (AMD EPYC, Intel Xeon)."]}